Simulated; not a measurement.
{"property": "capture of carriers at a defect's level", "host": "α-Al₂O₃", "formula": "Al2O3", "space_group": "R-3c", "defect": "an interstitial Co", "symbol": "Co_i", "level": "(-1/-2)", "series": ["Capture at the levels of Co_i in α-Al₂O₃", "Capture at the (-1/-2) level of Co_i in α-Al₂O₃, alone and with a neighbouring defect", "Capture at the (-1/-2) level of interstitials in α-Al₂O₃", "Capture at the (-1/-2) level of interstitial Co, in several hosts"], "method": "Every value is calculated by DFT, and not measured, in our plane-wave PAW DFT code. Each is under its method's name: the screened hybrid HSE06; DD-r²SCAN, which is r²SCAN with a share of 1/ε∞ = 0.322 of unscreened exact exchange; the middle-range hybrid HISS; or plain r²SCAN, whose gap is too narrow. The cell has 190 sites, on r²SCAN's lattice, with one mean-value k-point and smooth cutoffs centred on 510 eV (HSE06 and HISS) and 540 eV (DD-r²SCAN and r²SCAN). Each charge's start came from a search of many sites, shapes and spins in r²SCAN and HSE06. HSE06 relaxed those starts. To find two states that a downhill path joins, one charge's structure is then given the other charge and relaxed. Each method relaxed both states at those spins, and followed each along the line through the minima, with closed shells kept unpolarised. Lower electronic states were searched for at both minima's structures, and not at the other points. The points take a looser SCF tolerance than the default, which moved a test's energy by under 0.2 meV. Where the carrier leaves its orbital on the defect, the difference of the two curves is extended as a straight line. Levels have Kumagai and Oba's correction (Phys. Rev. B 89, 195205), and count from that method's own band edges. The ions beyond the cell are added, as a second vibration that a point charge displaces, to the relaxation energies, Huang–Rhys factors, light, barriers and cross-sections. Cross-sections follow Alkauskas, Yan and Van de Walle (Phys. Rev. B 90, 075202), on each method's anharmonic curves. All take HSE06's electron–phonon coupling with the bands within 26 meV of the edge, uncorrected for the cell's charge, and a point charge's Sommerfeld factor at HSE06's harmonic mean mass. That analysis is by our own code. There is no spin–orbit coupling, dispersion term, vibrational entropy or narrowing of the gap by vibrations.", "lab_check": {"result": "This kind missed most of the marks that were set before it was compared with measurements. Only its levels passed. The figures are HSE06's, mostly for Si, Ge and GaN, and no gate oxide or silicon nitride was checked.", "levels": "Passed in HSE06 and DD-r²SCAN, and missed in the other two. 55 of 57 were found, and missed by 0.13 eV on average (10% of the gap), and by up to 0.67. DD-r²SCAN's missed by 0.13, HISS's by 0.18 and r²SCAN's by 0.28. Differences within a host missed by 0.14 eV, which is 90% of their mean size, though those over 0.2 eV had the right sign in 93% of pairs. The only three in oxides (Ga₂O₃ and ZnO) were all about 0.4 eV too shallow (34 to 71% of their depth). HSE06's gaps of GaN and AlN are 8% too narrow, and the other hybrids' 5 to 16% too wide. Oxides' gaps may be further off.", "relaxation_energies": "Missed. 20 were too large by 0.17 eV on average (53% of the measured mean), as an offset and not a factor, and the other hybrids' were larger still. In GaN about 0.07 eV of that comes from how the measured ones are defined. Changes within a host were good to 28%, and those over 0.1 eV had the right sign in 96% of pairs. Ten phonon energies were 37% too low, largely as they leave out the ions beyond the cell.", "light": "Missed. All 16 energies were too low, by 0.45 eV on average (17%; DD-r²SCAN's missed by 12% and HISS's by 11%) and by up to 1.3 in ZnO, though changes over 0.2 eV within a host all had the right sign. Ten widths in GaN were within 11% on average, but their order was unreliable.", "cross_sections": "Missed badly. 30 of 44 got a value. The 16 that release under three times their relaxation energy were off by a median factor of 10, and by up to 10⁵. The other 14 were off by a median factor of about 6,000, and by up to 10¹⁰ or more, nearly all too low, as were all 7 at attractive centres.", "barriers": "Missed. The cross-sections' own had a value for only 11, which missed by 0.02 eV on average, or as much as their size. Of the 16 classical barriers on the curves, 8 were under 0.1 eV, and the rest were 0.12 to 2.3 eV. So a high barrier or a small cross-section here doesn't show that the real capture is slow."}, "known_error": "A random sample, of 69 levels of 25 defects, was repeated in HSE06 in a cell about twice as large, at one k-point. In gaps over 2 eV the levels moved by 0.3% of the gap on average, the relaxation energies by 1.5% of their mean and the barriers by 5% of theirs. In narrower gaps those were 1.3%, 7% and 27%, the last mostly in a few cases. Cross-sections typically moved under twofold, but at worst by over 10⁵ (in Ge). By the later, fuller set of those repeats, about one in nine distances between the minima, and one in seven Huang–Rhys factors, moved by 10% or more. Searching 26 crossings in all coordinates changed their barriers by about 20% of their mean, and lowered 5 by over 0.1 eV. In a small cell, VASP's HSE06 repeated 172 sums of the two relaxation energies to 0.3% of their mean in the wider gaps, and to 0.5% in the narrower. In one more it ended in another electronic state, and was 55% higher. A barrier that rests on an extended curve is rough. Searching 47 defects again, with three times the random moves, found a state that was over 0.1 eV lower at 5 of their 154 stable charges (3%), all in oxides.", "definitions": "Q is the mass-weighted distance along the straight line from the higher charge's minimum (x = 0) to the lower's (x = 1). A charge's relaxation energy is its energy at the other's structure above its own minimum. Its phonon energy is from the cell's curvature along Q about that minimum, and its Huang–Rhys factor counts the phonons in its relaxation. A barrier on the curves is the least classical energy at which the two states meet, with the carrier at its band's edge. Tunnelling or a crossing off the line can make a real activation energy far lower, and a repulsive centre's field adds to it. Marcus's is (released − λ)²/4λ, for the mean relaxation energy λ, where the two are within twofold. A capture is inverted if it releases more than the final charge's relaxation energy. Light's energies are vertical ones, between the level and that band's edge. They're given where they lie in the gap and both charges keep the carrier on the defect, and don't show that it glows. A width is at half height, for a Gaussian. It takes one vibration along the line for all those in the cell, and so is narrower than they would give wherever soft and stiff ones both take part. A cross-section is for direct capture by many phonons alone, into one final structure, and is the coefficient over √(3kT/m), with the density-of-states mass. It leaves out capture through excited or hydrogen-like states, other vibrations, Auger capture and light, so a real one can be far larger. The carrier is taken to be in its band, though many oxides trap holes by themselves. A host's atom between the sites, with an empty site beside it, has sometimes just swung aside by about 1 Å, with its bonds whole. A small v is a vacancy.", "notes_with_values_in_HSE06_unless_they_name_another_method": ["Some of these results are doubtful; see the notes after them."], "band_gap_eV": {"HSE06": 8.11, "DD-r²SCAN": 10.15, "HISS": 9.45, "r²SCAN": 7.15}, "level_above_valence_band_eV": {"HSE06": 7.8, "DD-r²SCAN": 8.66, "HISS": 8.51, "r²SCAN": 7.23}, "distance_between_the_minima_u½Å": {"HSE06": 7.61, "DD-r²SCAN": 8.17, "HISS": 7.72, "r²SCAN": 7.93}, "longest_move_of_an_atom_Å": {"HSE06": 0.84, "DD-r²SCAN": 0.83, "HISS": 0.84, "r²SCAN": 0.84}, "part_of_each_relaxation_energy_from_ions_beyond_the_cell_eV": 0.39, "states": [{"charge": -1, "net_spin_μB": 0, "structure_in_HSE06": "One Co lies between the sites, with 3 O at 1.81 to 2.24 Å and 4 Al at 2.07 to 2.34 Å. Of the host's other atoms, these have drawn apart: Al–O from 1.97 to 2.69 Å.", "relaxation_energy_eV": {"HSE06": 3.24, "DD-r²SCAN": 3.34, "HISS": 3.22, "r²SCAN": 3.35}, "phonon_energy_meV": {"HSE06": 36, "DD-r²SCAN": 35, "HISS": 37, "r²SCAN": 34}, "Huang_Rhys_factor": {"HSE06": 83.0, "DD-r²SCAN": 89.0, "HISS": 81.0, "r²SCAN": 92.0}}, {"charge": -2, "net_spin_μB": 1, "structure_in_HSE06": "One O lies between the sites, with 4 Al at 1.76 to 1.93 Å and 2 O at 2.12 to 2.20 Å. One Co lies between the sites, with 6 O at 2.06 to 2.63 Å and 4 Al at 2.16 to 2.29 Å. A 4-fold site of O is empty, 1.36 Å from the O and 1.48 Å from the Co. Those two atoms are 2.63 Å apart. Of the host's other atoms, these have drawn apart: Al–O from 1.97 to 2.65 Å.", "relaxation_is_a_rough_one_from_an_extended_curve_in": "HSE06, DD-r²SCAN, HISS and r²SCAN", "relaxation_energy_eV": {"HSE06": 2.86, "DD-r²SCAN": 3.3, "HISS": 3.19, "r²SCAN": 2.25}, "phonon_energy_meV": {"HSE06": 40, "DD-r²SCAN": 41, "HISS": 42, "r²SCAN": 38}, "Huang_Rhys_factor": {"HSE06": 65.0, "DD-r²SCAN": 75.0, "HISS": 70.0, "r²SCAN": 52.0}}], "electron_capture": {"reaction": "Co_i(-1) + e⁻ → Co_i(-2)", "centre": "repulsive", "energy_released_eV": {"HSE06": 0.31, "DD-r²SCAN": 1.49, "HISS": 0.94, "r²SCAN": -0.08}, "barrier_rests_on_an_extended_curve_in": "HSE06, DD-r²SCAN and r²SCAN", "Marcus's_barrier_eV": {"HSE06": 0.61, "DD-r²SCAN": 0.25, "HISS": 0.4, "r²SCAN": 0.74}, "absorbed_light_that_frees_the_carrier_eV": {"HSE06": 3.55, "DD-r²SCAN": 4.82, "HISS": 4.15, "r²SCAN": 3.28}, "no_cross_section": "No usable electron–phonon coupling was obtained."}, "hole_capture": {"reaction": "Co_i(-2) + h⁺ → Co_i(-1)", "centre": "attractive", "energy_released_eV": {"HSE06": 7.8, "DD-r²SCAN": 8.66, "HISS": 8.51, "r²SCAN": 7.23}, "barrier_rests_on_an_extended_curve_in": "HSE06 and DD-r²SCAN", "barrier_on_the_curves_eV": {"HSE06": "over 2.5", "DD-r²SCAN": "over 2.5", "HISS": "not found, as the level stops moving", "r²SCAN": "over 2.5"}, "Marcus's_barrier_eV": {"HSE06": 1.85, "DD-r²SCAN": 2.15, "HISS": 2.2, "r²SCAN": 1.75}, "emitted_light_eV": {"HSE06": 4.56, "DD-r²SCAN": 5.33, "HISS": 5.29, "r²SCAN": 3.88}, "its_width_at_0_K_eV": {"r²SCAN": 0.56}, "no_cross_section": "No usable electron–phonon coupling was obtained."}, "agreement_between_methods": {"the_level_lies": {"in the gap's upper half": "HSE06, DD-r²SCAN and HISS", "outside the gap": "r²SCAN"}, "the_lower_barrier_on_the_curves_is": {"the electron's": "HSE06, DD-r²SCAN and r²SCAN"}, "the_electron's_capture_is": {"not inverted": "HSE06, DD-r²SCAN, HISS and r²SCAN"}, "the_hole's_capture_is": {"inverted": "HSE06, DD-r²SCAN, HISS and r²SCAN"}, "range_of_λ_among_the_hybrids_as_percent_of_its_mean": 8}, "atoms_in_HSE06": {"orbital_that_takes_the_carrier": "By Löwdin's projections at x = 0.43 and one k-point, which can make like atoms differ, it has 39% on Co1 (mostly d), 11% on O2 (mostly p), 8% on Al5 (mostly s) and 6% on O1 (mostly p), and 5% on the half of the atoms that is furthest from the defect.", "bonds_and_near_distances_that_change_most_Å_from_-1_to_-2": ["Al6–O2 2.881 → 1.844", "O2–Co1 1.836 → 2.634", "Al5–O4 2.019 → 2.648", "O5–Co1 2.811 → 2.262", "O6–Al5 2.067 → 2.466", "O4–Co1 2.454 → 2.069"], "columns": "atom | place at x = 0, in Å from the defect's middle | move to x = 1, in Å | moments at x = 0 and 1, in μB | Bader charges likewise", "nearest_atoms": ["Co1 | 0.00 0.00 0.00 | 0.63 -0.13 0.06 | 0.00 1.05 | -0.72 -1.20", "O1 | -0.80 0.52 1.54 | -0.02 0.04 -0.19 | 0.00 0.02 | -1.65 -1.71", "O2 | 0.22 -1.16 -1.41 | 0.11 -0.41 -0.72 | 0.00 -0.01 | -1.64 -1.77", "Al1 | -1.57 -1.21 0.59 | 0.14 0.14 -0.15 | 0.00 -0.01 | 2.46 2.45", "Al2 | 0.98 0.43 -1.97 | -0.07 -0.15 -0.07 | 0.00 -0.03 | 2.56 2.50", "O3 | 0.20 1.99 -1.02 | -0.04 0.01 0.09 | 0.00 0.00 | -1.71 -1.71", "Al3 | -1.54 1.69 -0.20 | 0.06 0.03 0.07 | 0.00 0.00 | 2.55 2.58", "Al4 | 0.94 0.37 2.12 | 0.00 0.09 0.12 | 0.00 0.00 | 2.57 2.57", "O4 | 1.73 -1.17 1.29 | 0.08 0.17 0.23 | 0.00 0.01 | -1.73 -1.67", "Al5 | 0.89 -2.31 -0.14 | -0.09 0.06 -0.43 | 0.00 -0.02 | 2.57 2.41", "O6 | -0.57 -2.52 1.32 | -0.10 0.11 0.09 | 0.00 -0.01 | -1.75 -1.73", "Al6 | 0.89 -2.33 -3.96 | -0.10 0.06 0.18 | 0.00 0.00 | 2.59 2.59"]}, "curves_in_HSE06": {"columns": "x | Q in u½Å | the cell's energy in eV above its own minimum, of Co_i(-1) | of Co_i(-2). Brackets mark a point that the curve leaves out, as one charge's electrons are changing their state there or before it, and a dash one that wasn't obtained.", "points": ["-0.46 | -3.52 | 2.629 | (3.709)", "-0.35 | -2.70 | 1.430 | (2.517)", "-0.24 | -1.86 | 0.628 | (1.720)", "-0.14 | -1.05 | 0.183 | (1.274)", "0.00 | 0.00 | 0.000 | (1.079)", "0.14 | 1.09 | 0.160 | (1.191)", "0.29 | 2.18 | 0.572 | (1.309)", "0.43 | 3.26 | 1.137 | 1.170", "0.57 | 4.35 | 1.744 | 0.922", "0.71 | 5.44 | 2.273 | 0.559", "0.86 | 6.53 | (2.575) | 0.176", "1.00 | 7.61 | (2.847) | 0.000", "1.13 | 8.64 | (3.378) | 0.232", "1.21 | 9.21 | (3.925) | 0.636", "1.30 | 9.87 | (4.890) | 1.452", "1.37 | 10.46 | (6.232) | 2.666"]}, "host_crystal": {"primitive_cell_Å": ["-4.7596 0.0000 0.0000", "2.3798 -4.1219 0.0000", "-2.3798 1.3740 4.3321"], "supercell_matrix": [[-2, -3, -1], [0, 2, -1], [3, 0, -1]], "nearest_image_Å": 12.7, "means_over_directions_in_r²SCAN": {"optical_permittivity": 3.1, "static_permittivity": 10.1, "mean_longitudinal_optical_phonon_meV": 108}, "masses_of_one_band_and_valley_in_HSE06": {"electron": {"density_of_states": 0.38, "harmonic_mean": 0.38}, "hole": {"density_of_states": 2.1, "harmonic_mean": 0.9}}}, "notes_on_the_results": {"notes_with_values_in_HSE06_unless_they_name_another_method": ["At the other charge's structure Co_i(-1) has a lower electronic state than the one whose values are given: by 1.27 eV in HSE06 (net spin 2 μB), 1.88 eV in DD-r²SCAN (net spin 2 μB), 1.30 eV in HISS (net spin 2 μB) and 1.03 eV in r²SCAN (net spin 2 μB).", "In HSE06, DD-r²SCAN and HISS the carrier changes its orbital on the defect between the minima. The curves keep to one orbital, so barriers beyond that change are less sure.", "In HSE06, DD-r²SCAN, HISS and r²SCAN an atom moves by over 0.6 Å, so one straight vibration describes the change only roughly.", "In HISS the level stops moving along the line before it reaches the valence band. An excited state, which an extended curve may follow, or other motions could still take it there, so this doesn't show that holes are captured slowly.", "In r²SCAN the level lies outside the gap, so one of the two charges would give up its carrier to a band."]}, "run_times": ["HSE06 relaxation and search for lower electronic states in our DFT code, 3 runs (191 atoms): 22 to 34 s each on one H100.", "HSE06 in our DFT code: both charges' relaxations, the points of both curves, and the searches for lower electronic states (191 atoms): 201 s on one H100.", "HSE06 relaxation of the perfect supercell, and band edges in the primitive cell, in our DFT code (190 atoms): 22 s on one H200.", "DD-r²SCAN in our DFT code: both charges' relaxations, the points of both curves, and the searches for lower electronic states (191 atoms): 332 s on one H100.", "DD-r²SCAN relaxation of the perfect supercell, and band edges in the primitive cell, in our DFT code (190 atoms): 14 s on one H200.", "HISS in our DFT code: both charges' relaxations, the points of both curves, and the searches for lower electronic states (191 atoms): 356 s on one H100.", "HISS relaxation of the perfect supercell, and band edges in the primitive cell, in our DFT code (190 atoms): 28 s on one H200.", "r²SCAN in our DFT code: both charges' relaxations, the points of both curves, and the searches for lower electronic states (191 atoms): 1,024 s on 32 vCPUs (AMD EPYC 9755).", "r²SCAN relaxation of the perfect supercell, and band edges in the primitive cell, in our DFT code (190 atoms): 12 s on 32 vCPUs (AMD EPYC)."]}